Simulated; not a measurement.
{"formula": "TlSrTeBr", "space_group": "R3m", "property": "one free layer's structure and bands, and the energy to peel it off the crystal", "method": {"name": "r²SCAN+rVV10", "program": "dft", "known_error": "In our tests its exfoliation energies lay within the wide scatter of measurements for three crystals and 35% under the one measurement for a fourth, the gaps of 11 monolayers were on average a fifth narrower than tunnelling spectra give on a substrate (which itself narrows them), and the ionisation energies of three dichalcogenides were within 0.15 eV of the usual values on a substrate, so that with the narrow gaps their affinities came out 0.4 to 0.6 eV too large, while wide-gap BN's ionisation energy was 1.5 eV too small."}, "notes": ["A layer's two faces differ, and the crystal's layers all point one way, so the free layer's energy includes that of the field across it, which the crystal lacks.", "The layer is polar, so its ionisation energies and affinities are for its lower face and then its upper one, by the heights in its structure.", "The layer's values leave out spin–orbit coupling, which can narrow a gap by up to about 1 eV, and move its edges, where they have Tl or Te states.", "The layer was relaxed with about 14 Å of vacuum between its images, keeping its symmetry, and wasn't tested for distortions or unstable vibrations. Its cell is converged to about 0.3% by its stress, with any steps made between relaxations in fixed cells.", "The space group and the ground state are the bulk crystal's, as are the sizes of the errors in the later notes, though their warnings about the method hold for the layer too.", "The remaining notes are on the crystal's structure and ground state.", "Without spin–orbit coupling, the gap in r²SCAN+rVV10 of a halide of Tl or Pb is typically about 10% too narrow.", "With spin–orbit coupling a gap in r²SCAN+rVV10 is usually too narrow, so it needn't be nearer the real one than the gap without."], "caution": "Some of these results are doubtful; see the notes after them.", "values": {"exfoliation_energy_meV_per_Å2": 17.3, "exfoliation_energy_meV_per_atom": 80, "layer_band_gap_eV": 2.9, "layer_gap_is_direct": null, "layer_least_direct_gap_eV": 2.94, "layer_least_direct_gap_at": "a point near Γ", "layer_ionisation_energy_eV": [4.79, 6.07], "layer_electron_affinity_eV": [1.89, 3.16], "layer_step_in_vacuum_level_eV": 1.27, "layer_magnetic_order": "none", "layer_thickness_between_outermost_nuclei_Å": 5.34, "layer_strain_when_freed_percent": -1.1, "layer_spacing_in_the_crystal_Å": 7.97, "shortest_contact_between_layers_Å": 3.72}, "structure": {"free_layer": {"layer_group_in_its_standard_setting": "p3m1", "cell": {"a": 4.584, "b": 4.584, "gamma": 120.0}, "columns": ["element", "x", "y", "height_Å"], "atoms": [["Tl", 0.0, 0.0, -2.671], ["Sr", 0.3333, 0.6667, 1.139], ["Te", 0.6667, 0.3333, -0.854], ["Br", 0.0, 0.0, 2.671]], "relaxed_in": "r²SCAN+rVV10"}, "bulk_crystal": {"cell": {"a": 4.633, "c": 23.907}, "sites": [["Tl", "3a", 0, 0, 0], ["Sr", "3a", 0, 0, 0.4903], ["Te", "3a", 0, 0, 0.7454], ["Br", "3a", 0, 0, 0.2253]], "relaxed_in": "r²SCAN+rVV10", "starting_structure": "a calculated one from the Alexandria database"}}, "ground_state": {"method": "r²SCAN+rVV10", "program": "dft", "energy_above_hull_meV_per_atom": 47, "magnetic_order": "none"}, "notes_on_the_results": {"notes": ["The layer's gap comes out indirect, with its valence top at a point 0.1 of the way from Γ to K and its conduction bottom at Γ, but by under 0.1 eV, too little for the method to settle.", "The layer's gap in HSE06 isn't given, since that is set up only for a layer with a gap of its own whose two faces' vacuum levels differ by under 0.5 eV.", "In the DFT code's r²SCAN+rVV10, with no dipole correction, the layer's gap is 2.51 eV with spin–orbit coupling and 2.95 eV without. Without the dipole correction, the field of the layer's images can move both these results, so neither can be set against the 2.90 eV that it has with that correction.", "The gap with spin–orbit coupling isn't given as a value, since its run lacks a dipole correction.", "The shortest contact between the crystal's layers is Tl–Br, which may be partly a chemical bond, unlike those in the van der Waals crystals of our tests."]}, "run_times": {"this_property": ["r²SCAN+rVV10 single point, 7 runs (4 atoms): from 5 s (25 k-points, cell with vacuum) to 11 s (100 k-points) on 4 vCPUs (Intel Xeon), summing to 58 s.", "r²SCAN+rVV10 relaxation in a fixed cell, 3 runs (4 atoms, 25 k-points, cell with vacuum, 5 steps): 11 to 15 s each on 4 vCPUs (Intel Xeon), summing to 38 s.", "r²SCAN+rVV10 single point with band energies, 12 runs (4 atoms, 25 k-points, cell with vacuum): from 8 s (bands at 12 k-points) to 40 s (bands at 50 k-points) on 4 vCPUs (Intel Xeon), summing to 3.8 min.", "r²SCAN+rVV10+SOC single point with band energies (4 atoms, 25 k-points, bands at 11 k-points, cell with vacuum): 24 s on 4 vCPUs (Intel Xeon).", "r²SCAN+rVV10+SOC single point with band energies (4 atoms, 25 k-points, with a search for the band edges over many further k-points, cell with vacuum): 6 s on 16 vCPUs (AMD EPYC).", "Together these used 25 vCPU-minutes."]}}